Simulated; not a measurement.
{"material": "amorphous Si₅₅Al₃₄Mg₁₁ oxide", "family": "silicate glasses and oxynitrides", "design": {"base": "Si", "second": "Al", "second_percent": 34, "third": "Mg", "third_percent": 11, "fourth": null, "fourth_percent": 0, "nitrogen": 0}, "nominal_atomic_percent": {"Al": 12.5, "Mg": 4.04, "O": 63.24, "Si": 20.22}, "method": "One cell of this glass, which learned potentials quenched from the melt and DFT then relaxed. One cell's values scatter about the glass's. Springs kept the hot anions from pairing. So fast a quench leaves more disorder than a real glass has, and the composition may really crystallise or unmix. VASP then calculated the cells in r²SCAN+rVV10 at one k-point, without spin. A cell counts as relaxed if no force is over 0.15 eV/Å. A learned potential proposes how the ions follow a strain or a field, and directions in which it slides are pinned. That can leave one cell's modulus a fifth too high. The moduli are Voigt's averages, an upper bound. Neighbours are counted within 1.32 times the cation's usual distance to its three nearest anions, and their means are over the cations. The mean bond length averages each kind of bond's median. The formation energy is from the elements' crystals and molecules, whose runs had their own cutoff and k-meshes, with no correction. The electrons' responses are plain r²SCAN's. The spectrum is of independent electrons on a finer mesh, with the empty bands raised by HSE06's shift. Tauc's line is fitted where α is 30,000 to 200,000 per cm, and no gap is given where it ends well below the cells' lowest transitions. The index is at 633 nm, from ε∞ in a finite field, with that spectrum's dispersion.", "check_against_measurements": {"summary": "Against measurements on dense films and bulk glasses of oxides and oxynitrides, this method's mean error, and its root-mean-square error in a change, were: density 1% low and 5% (45 cases); Young's modulus 18% low and 21% (29 cases); index 1% high and 3% (34 cases); dielectric constant κ 3% low and 37% (76 cases); Tauc gap 13% low and 23% (31 cases, and 1 with no value). Over amorphous materials of all sorts, they were 1% high and 2% for 50 bond lengths, and 1% high and 13% for 53 coordination numbers. No formation energy or thermal conductivity was compared.", "properties": {"density": {"bar": "met", "least_change_taken_as_resolved": "12%"}, "Young's modulus": {"bar": "missed, with an error in a change of 21% (23% among films), against a bar of 11% and 64% for predicting no change", "least_change_taken_as_resolved": "26%"}, "refractive index": {"bar": "missed, with an error in a change of 4.1% among films, against a bar of 3.5% and 19% for predicting no change", "least_change_taken_as_resolved": "7%"}, "dielectric constant κ": {"bar": "missed, with an error in a change of 37% (45% among films), against a bar of 15% and 90% for predicting no change", "least_change_taken_as_resolved": "57%"}, "Tauc gap": {"bar": "missed, with an error in a change of 23%, against a bar of 9% and 39% for predicting no change", "least_change_taken_as_resolved": "26%"}, "mean bond length": {"bar": "missed, with an error in a change of 2.7% among films, against a bar of 2% and 22% for predicting no change", "least_change_taken_as_resolved": "4%"}, "mean coordination number": {"bar": "missed, with an error in a change of 13% (15% among films), against a bar of 10% and 69% for predicting no change", "least_change_taken_as_resolved": "17%"}}}, "atoms_in_the_cell": {"Al": 12, "Mg": 4, "O": 62, "Si": 20}, "density_g_per_cm3": 2.598, "youngs_modulus_gpa": 88.07, "mean_coordination": 4.139, "mean_bond_length_angstrom": 1.726, "formation_energy_ev_per_atom": -3.036, "static_dielectric_constant": 5.833, "refractive_index": 1.553, "tauc_gap_ev": 6.478, "bulk_modulus_gpa": 63.827, "shear_modulus_gpa": 34.672, "electronic_dielectric_constant": 2.382, "hse06_gap_between_levels_at_gamma_ev": 5.817, "failures": [], "structure_from_the_learned_potential": {"cubic_cell_side_angstrom": 10.835, "positions_angstrom": {"Al": [[5.451, 6.847, 2.692], [4.28, 9.54, 4.201], [7.042, 4.009, 8.797], [1.979, 5.917, 2.908], [5.656, 0.741, 6.01], [1.188, 5.34, 7.218], [9.408, 9.55, 1.6], [1.891, 1.655, 0.38], [6.164, 9.072, 1.609], [6.406, 6.825, 10.25], [9.355, 2.275, 1.552], [1.212, 8.536, 7.543]], "Mg": [[4.131, 3.832, 6.569], [10.098, 4.488, 4.211], [0.604, 9.694, 10.318], [7.595, 9.905, 4.196]], "O": [[7.215, 10.567, 9.486], [1.977, 6.989, 6.996], [2.458, 4.181, 7.687], [2.571, 9.932, 3.072], [8.815, 0.447, 4.674], [2.286, 5.953, 10.251], [6.237, 4.866, 2.036], [9.597, 0.573, 2.126], [5.262, 6.795, 8.93], [10.208, 2.637, 0.077], [4.102, 10.292, 9.153], [4.084, 5.714, 2.802], [8.848, 9.299, 7.976], [5.655, 4.507, 7.78], [10.71, 6.474, 0.339], [2.119, 7.472, 2.124], [6.024, 7.329, 1.056], [9.825, 2.693, 3.318], [8.49, 5.498, 5.313], [8.736, 5.401, 1.651], [7.642, 7.927, 9.872], [3.496, 1.115, 0.238], [9.511, 7.882, 2.225], [2.171, 6.151, 4.636], [9.161, 1.23, 8.769], [0.413, 2.67, 8.392], [0.784, 0.788, 10.081], [2.133, 3.259, 10.235], [6.623, 6.762, 6.652], [4.24, 4.384, 0.476], [8.284, 8.267, 5.435], [4.201, 5.993, 6.403], [6.995, 0.859, 7.091], [3.271, 1.089, 4.113], [0.495, 9.55, 1.482], [5.754, 10.423, 4.66], [1.554, 1.524, 2.046], [0.299, 5.537, 8.692], [10.793, 8.703, 6.366], [7.676, 9.615, 2.236], [3.587, 8.382, 5.314], [2.011, 4.571, 1.713], [0.577, 0.624, 4.201], [0.088, 5.743, 2.967], [10.675, 4.799, 6.192], [5.17, 2.366, 5.423], [7.078, 5.063, 10.36], [2.945, 1.694, 8.195], [6.86, 2.384, 9.238], [1.916, 10.068, 7.795], [7.816, 2.982, 1.211], [4.508, 3.0, 2.838], [4.174, 0.062, 6.621], [2.734, 9.441, 0.402], [0.845, 8.041, 9.249], [9.433, 9.652, 10.606], [2.995, 3.603, 4.992], [6.624, 6.793, 3.958], [4.989, 8.578, 2.903], [8.443, 4.354, 7.817], [9.272, 6.828, 7.358], [5.337, 10.139, 0.62]], "Si": [[3.274, 0.078, 7.914], [9.994, 6.446, 1.804], [3.036, 6.946, 5.688], [8.261, 9.335, 9.504], [7.517, 4.528, 1.072], [10.424, 1.824, 9.531], [9.232, 5.305, 6.839], [9.897, 1.052, 3.727], [3.98, 10.471, 10.749], [0.78, 6.512, 9.86], [1.987, 2.913, 8.568], [4.676, 4.377, 2.053], [5.425, 6.111, 7.507], [1.972, 8.995, 1.8], [1.928, 0.652, 3.321], [7.458, 6.809, 5.271], [3.96, 2.561, 4.32], [7.508, 1.065, 8.595], [9.307, 8.347, 6.775], [2.644, 4.633, 0.26]]}}, "structure_relaxed_by_dft": {"cubic_cell_side_angstrom": 10.806, "positions_angstrom": {"Al": [[5.432, 6.813, 2.681], [4.258, 9.528, 4.187], [7.01, 3.994, 8.785], [1.98, 5.889, 2.9], [5.66, 0.739, 5.977], [1.192, 5.325, 7.194], [9.385, 9.525, 1.596], [1.873, 1.672, 0.387], [6.137, 9.05, 1.617], [6.382, 6.807, 10.222], [9.337, 2.276, 1.567], [1.216, 8.521, 7.519]], "Mg": [[4.133, 3.821, 6.544], [10.076, 4.469, 4.217], [0.603, 9.672, 10.29], [7.578, 9.856, 4.18]], "O": [[7.182, 10.517, 9.457], [1.97, 6.971, 6.987], [2.462, 4.174, 7.654], [2.571, 9.902, 3.057], [8.784, 0.423, 4.679], [2.287, 5.955, 10.213], [6.212, 4.862, 2.034], [9.569, 0.571, 2.128], [5.223, 6.789, 8.915], [10.199, 2.646, 0.094], [4.114, 10.281, 9.126], [4.055, 5.688, 2.795], [8.836, 9.283, 7.943], [5.635, 4.499, 7.758], [10.681, 6.456, 0.341], [2.116, 7.439, 2.108], [5.997, 7.315, 1.049], [9.8, 2.681, 3.33], [8.464, 5.472, 5.31], [8.705, 5.392, 1.652], [7.638, 7.877, 9.825], [3.474, 1.13, 0.237], [9.493, 7.867, 2.234], [2.149, 6.129, 4.63], [9.12, 1.235, 8.77], [0.408, 2.659, 8.358], [0.782, 0.792, 10.058], [2.123, 3.258, 10.195], [6.608, 6.758, 6.649], [4.235, 4.378, 0.453], [8.267, 8.241, 5.41], [4.19, 5.987, 6.376], [6.977, 0.861, 7.076], [3.268, 1.074, 4.11], [0.495, 9.531, 1.481], [5.749, 10.393, 4.628], [1.549, 1.542, 2.057], [0.296, 5.505, 8.668], [10.785, 8.697, 6.325], [7.656, 9.584, 2.225], [3.556, 8.379, 5.303], [2.009, 4.544, 1.7], [0.575, 0.599, 4.204], [0.092, 5.714, 2.96], [10.651, 4.77, 6.18], [5.172, 2.364, 5.398], [7.048, 5.049, 10.332], [2.951, 1.696, 8.162], [6.812, 2.371, 9.235], [1.921, 10.049, 7.78], [7.794, 2.967, 1.212], [4.495, 2.971, 2.81], [4.178, 0.063, 6.589], [2.73, 9.418, 0.39], [0.825, 8.025, 9.214], [9.409, 9.624, 10.576], [2.991, 3.596, 4.969], [6.595, 6.76, 3.953], [4.966, 8.542, 2.903], [8.418, 4.345, 7.823], [9.271, 6.817, 7.327], [5.321, 10.133, 0.642]], "Si": [[3.282, 0.085, 7.886], [9.969, 6.428, 1.808], [3.018, 6.936, 5.671], [8.243, 9.297, 9.469], [7.494, 4.515, 1.07], [10.394, 1.83, 9.511], [9.215, 5.283, 6.836], [9.867, 1.037, 3.736], [3.972, 10.46, 10.722], [0.771, 6.497, 9.827], [1.983, 2.907, 8.532], [4.655, 4.355, 2.036], [5.4, 6.105, 7.49], [1.969, 8.963, 1.79], [1.921, 0.645, 3.317], [7.437, 6.784, 5.262], [3.958, 2.549, 4.299], [7.471, 1.058, 8.588], [9.301, 8.335, 6.739], [2.637, 4.628, 0.244]]}}, "run_times": ["melt and quench on the learned potential PET-MAD-S 1.6 (with VASP's single points, to correct its pressure), 6 runs (98 to 103 atoms): 3,724 to 5,582 s each on 4 vCPUs (AMD EPYC, Intel Xeon).", "r²SCAN+rVV10 relaxation in VASP, 6 runs (98 to 103 atoms): 219 to 422 s each on 16 vCPUs (AMD EPYC, Intel Xeon).", "r²SCAN response to a field in VASP, 4 runs (98 to 103 atoms): 1,056 to 1,405 s each on 16 vCPUs (AMD EPYC).", "r²SCAN+rVV10 force constants in VASP, 4 runs (98 to 103 atoms): 372 to 753 s each on 16 vCPUs (AMD EPYC, Intel Xeon).", "r²SCAN+rVV10 elastic constants in VASP, 6 runs (98 to 103 atoms): 585 to 1,108 s each on 16 vCPUs (AMD EPYC, Intel Xeon).", "HSE06 levels in VASP, 4 runs (98 to 103 atoms): 135 to 177 s each on 16 vCPUs (AMD EPYC).", "r²SCAN optical spectrum in VASP, 4 runs (98 to 103 atoms): 294 to 522 s each on 16 vCPUs (AMD EPYC, Intel Xeon).", "r²SCAN response to a field in VASP (again, by damped steps, as the Born charges had missed their sum rule) (98 atoms): 873 s on 16 vCPUs (Intel Xeon)."]}